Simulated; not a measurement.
{"formula": "C12H6O3", "space_group": "C2/c", "property": "electric field gradients and quadrupole couplings", "method": {"name": "r²SCAN+rVV10", "program": "dft", "known_error": "In our tests on 74 crystals, 83 quadrupole couplings of various elements lay typically 10% from the measured ones, and within 25% four times in five, though small ones can be far off."}, "notes": ["The gradients are for atoms at rest. Vzz is the tensor's principal value of largest size. A coupling is the size of eQVzz/h, for the isotope's tabulated quadrupole moment Q (Stone, IAEA, INDC(NDS)-0833, 2021). A site's number counts its element's sites in the structure's order.", "Our tests had no ²H. Where water or a CH₃, NH₃ or NH₄ group turns, a measured coupling is an average, and can be far smaller.", "The remaining notes are on the crystal's structure and ground state.", "In a crystal of molecules, the gap in r²SCAN+rVV10 was typically 35 to 45% narrower than by G₀W₀ in our tests."], "values": {"sites": {"C1": {"Vzz_1e21_V_per_m2": 1.37, "asymmetry": 0.5}, "C2": {"Vzz_1e21_V_per_m2": 1.4, "asymmetry": 0.49}, "C3": {"Vzz_1e21_V_per_m2": 3.32, "asymmetry": 0.69}, "C4": {"Vzz_1e21_V_per_m2": 1.33, "asymmetry": 0.51}, "C5": {"Vzz_1e21_V_per_m2": 3.34, "asymmetry": 0.69}, "C6": {"Vzz_1e21_V_per_m2": 3.36, "asymmetry": 0.67}, "H1": {"Vzz_1e21_V_per_m2": 3.03, "asymmetry": 0.13, "isotope": "2H", "quadrupole_coupling_size_MHz": 0.209, "highest_NQR_line_MHz": 0.163}, "H2": {"Vzz_1e21_V_per_m2": 3.0, "asymmetry": 0.13, "isotope": "2H", "quadrupole_coupling_size_MHz": 0.207, "highest_NQR_line_MHz": 0.162}, "H3": {"Vzz_1e21_V_per_m2": 2.99, "asymmetry": 0.12, "isotope": "2H", "quadrupole_coupling_size_MHz": 0.206, "highest_NQR_line_MHz": 0.161}, "O1": {"Vzz_1e21_V_per_m2": 13.6, "asymmetry": 0.06, "Vzz_axis": "at 36° to its shortest bond (to C)", "isotope": "17O", "quadrupole_coupling_size_MHz": 8.41, "highest_NQR_line_MHz": 2.52}, "O2": {"Vzz_1e21_V_per_m2": 13.6, "asymmetry": 0.09, "Vzz_axis": "at 36° to its shortest bond (to C)", "isotope": "17O", "quadrupole_coupling_size_MHz": 8.41, "highest_NQR_line_MHz": 2.52}}}, "structure": {"cell": {"a": 15.003, "b": 8.669, "c": 6.915, "beta": 116.89}, "sites": [["C", "8f", 0.0506, 0.0089, 0.2646], ["C", "8f", 0.0508, 0.2968, 0.2638], ["C", "8f", 0.0771, 0.4478, 0.271], ["C", "8f", 0.1013, 0.153, 0.278], ["C", "8f", 0.1168, 0.1044, 0.7835], ["C", "8f", 0.1942, 0.1151, 0.304], ["H", "8f", 0.1133, 0.2283, 0.7847], ["H", "8f", 0.1441, 0.5047, 0.2881], ["H", "8f", 0.2416, 0.3181, 0.6757], ["O", "4e", 0, 0.5404, 0.25], ["O", "8f", 0.2045, 0.0413, 0.808]], "relaxed_in": "r²SCAN+rVV10", "starting_structure": "a measured one from the Crystallography Open Database"}, "ground_state": {"method": "r²SCAN+rVV10", "program": "dft", "energy_above_hull_meV_per_atom": 368, "magnetic_order": "none"}, "notes_on_the_results": {"notes": ["By Löwdin's projections, O1's p orbital along the axis of Vzz holds 1.28 electrons, and the two across it 1.67 each on average; O2's p orbital along the axis of Vzz holds 1.28 electrons, and the two across it 1.67 each on average. These counts move charge from anions to cations, so they compare only between sites with like neighbours, and to about 0.03 electron. In our tests such counts followed large changes of a gradient, but not always those of about 10%.", "The remaining notes are on the crystal's structure and ground state.", "Its volume ends 6% smaller than in the measured structure from which it began. The calculation leaves out thermal and zero-point expansion."]}, "run_times": {"this_property": ["r²SCAN+rVV10 single point with electric field gradients (42 atoms, 126 k-points): 15 s on 16 vCPUs (AMD EPYC).", "r²SCAN+rVV10 single point (42 atoms, 126 k-points): 23 s on 16 vCPUs (AMD EPYC).", "Together these used 10 vCPU-minutes."]}}